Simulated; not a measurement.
{"formula": "CuAg8In2", "space_group": "C2/m", "property": "electric field gradients and quadrupole couplings", "method": {"name": "r²SCAN", "program": "dft", "known_error": "In our tests on 74 crystals, 83 quadrupole couplings of various elements lay typically 10% from the measured ones, and within 25% four times in five, though small ones can be far off."}, "notes": ["Spin–orbit coupling is left out, which can move the gradients at and beside In. In our tests it moved some heavy elements' by next to nothing, and Bi's in Bi₂Se₃ by over half."], "caution": "Some of these results are doubtful; see the notes after them.", "structure": {"cell": {"a": 14.755, "b": 4.174, "c": 6.603, "beta": 107.1}, "sites": [["Cu", "2a", 0, 0, 0], ["Ag", "4i", 0.0872, 0, 0.4403], ["Ag", "4i", 0.1738, 0, 0.912], ["Ag", "4i", 0.3691, 0, 0.8261], ["Ag", "4i", 0.4577, 0, 0.2687], ["In", "4i", 0.2774, 0, 0.3509]], "relaxed_in": "r²SCAN", "starting_structure": "a calculated one from the Alexandria database"}, "values": {"sites": null}, "ground_state": {"method": "r²SCAN", "program": "dft", "energy_above_hull_meV_per_atom": 56, "magnetic_order": "none"}, "notes_on_the_results": {"notes": ["The gradients are for atoms at rest. Vzz is the tensor's principal value of largest size, in 10²¹ V/m², and η its asymmetry. C_Q is the size of eQVzz/h, for ⁶³Cu, which has spin 3/2 and Q = −220 mb (Stone, IAEA, INDC(NDS)-0833, 2021). A site's number counts its element's sites in the structure's order. None is given as a value, since a gradient at Cu didn't settle.", "The gradient at Cu didn't settle, since its Vzz of about +0.52 changes by 0.18 on a coarser mesh of k-points.", "Vzz at other sites: Ag1 +1.34, Ag2 +0.78, Ag3 +1.79, Ag4 −1.13, In −2.34. Vzz at Ag2 is unsure, since it changes much with the k-points.", "At another element's site that isn't called unsure, a coarser mesh of k-points may change the gradient by up to a quarter, or by 0.04 × 10²¹ V/m² where it is small."]}, "run_times": {"this_property": ["r²SCAN single point with electric field gradients, 2 runs (11 atoms): 28 s (450 k-points) and 33 s (1,024 k-points) on 16 vCPUs (Intel Xeon)."]}}